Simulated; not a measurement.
{"formula": "BP", "space_group": "F-43m", "property": "the elastic constants, and the bulk, shear and Young's moduli", "method": {"name": "small strains, starting from the crystal as relaxed in rVV10", "program": "VASP 6.6.1", "run_in": "rVV10", "as_run": ["VASP strained the relaxed crystal, in rVV10."], "in_general": "The cell is strained slightly along each independent direction, its atoms are relaxed, and the elastic constants are read from the stresses, in the ground state's own method and magnetic order. The moduli are Hill's means for a dense polycrystal at 0 K. They say how a perfect crystal gives at first, and nothing of when it yields or breaks. Our DFT code, VASP or ABINIT gives the forces and stresses, and our own scripts fit the constants to them. Outside our DFT code they also relax the atoms, and they correct VASP's stress for its cutoff."}, "notes": ["VASP strained the relaxed crystal, in rVV10."], "values": {"bulk_modulus_in_GPa": 159, "shear_modulus_in_GPa": 162, "Young's_modulus_in_GPa": 362}, "structure": {"cell": {"a": 4.566}, "sites": [["B", "4a", 0, 0, 0], ["P", "4c", 0.25, 0.25, 0.25]], "relaxed_in": "rVV10", "starting_structure": "a measured one from the Crystallography Open Database"}, "notes_on_the_results": {"notes": ["Elastic constants in GPa (atoms relaxed under strains of about 1%): C₁₁ = 337, C₁₂ = 69.3, C₄₄ = 184.", "A polycrystal, by Hill's mean: bulk modulus 159 GPa, shear modulus 162 GPa, Young's modulus 362 GPa, Poisson's ratio 0.12."]}, "run_times": {"this_calculation": ["The learned potential PET-OMat, finite-difference Hessian to precondition DFT's relaxation, 2 runs (2 atoms): 7 to 8 s each on 4 vCPUs (AMD EPYC).", "VASP, rVV10 relaxation in a fixed cell for the elastic constants, 2 runs (2 atoms, 9×9×9 k-mesh, 2 steps): 19 to 27 s each on 16 vCPUs.", "Together these used 13 vCPU-minutes."]}}